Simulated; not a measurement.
{"formula": "Sr2OIBr", "space_group": "C2/m", "property": "band gap", "method": {"name": "HSE06, without phonons or spin–orbit coupling, but for the values that name the coupling", "program": "dft", "known_error": "In our tests on crystals other than halides to which it gave 4 to 6 eV, HSE06 missed 14 measured band gaps by 0.4 eV on average, nearly always too narrow, and 28 edges of absorption by as much, either way."}, "notes": ["HSE06's band edges were sought on its k-mesh, at points where the ground state's bands lie at or near their edges, and where its own levels pointed to a narrower gap. So a place that symmetry doesn't fix is usually taken from those bands, and is only rough.", "The change that spin–orbit coupling makes to the gap is from HSE06 made self-consistent with it.", "Coordinates of k are in the reciprocal axes of the conventional cell."], "values": {"band_gap_eV": 4.81, "gap_type": "indirect, but nearly direct", "valence_top_at": "near k = (0.69, 0.32, −0.42)", "conduction_bottom_at": "Γ", "least_direct_gap_eV": 4.83, "least_direct_gap_at": "Γ", "band_gap_with_spin_orbit_eV": 4.68, "gap_type_with_spin_orbit": "direct, or nearly so", "least_direct_gap_with_spin_orbit_eV": 4.68}, "structure": {"cell": {"a": 15.632, "b": 4.377, "c": 9.55, "beta": 98.28}, "sites": [["Sr", "4i", 0.1586, 0, 0.4557], ["Sr", "4i", 0.3379, 0, 0.2078], ["O", "4i", 0.3092, 0, 0.4325], ["I", "4i", 0.3265, 0, 0.8494], ["Br", "4i", 0.0318, 0, 0.7162]], "relaxed_in": "r²SCAN+rVV10", "starting_structure": "a calculated one from the Alexandria database"}, "ground_state": {"method": "r²SCAN+rVV10", "program": "dft", "energy_above_hull_meV_per_atom": 45, "band_gap_eV": 4.0, "band_gap_with_spin_orbit_eV": 3.99, "magnetic_order": "none"}, "run_times": {"this_property": ["HSE06 single point with band energies, 2 runs (10 atoms): 7 s (15 k-points, bands at 1 k-point) and 24 s (25 k-points, bands at 6 k-points) on 16 vCPUs.", "HSE06+SOC single point with band energies (10 atoms, 15 k-points, bands at 1 k-point): 30 s on 16 vCPUs (AMD EPYC).", "Together these used 16 vCPU-minutes."]}}